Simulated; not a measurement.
{"subject": "A step of wet etching: the Si–Sb bond of SiH₂(OH)–SbH₂, attacked in water by peracetic acid, as an oxidant, with 3 further water molecules", "context": "The cluster is a free molecule that stands for one site of antimony-doped silicon, with no lattice to hold it. The etchant is met in mixtures of HF, H₂O₂ and acetic acid. Clusters and etchants are crossed systematically, so this needn't be a workable etch, and one step's rate isn't a film's etch rate.", "cluster_smiles": "O[SiH2:1][SbH2:2]", "etchant_smiles": "[OH:3][O:4]C(C)=O", "numbered_atoms": "1 is the centre, 2 leaves it, and 3 or an atom like it attacks, and parts from 4. Protons on N, O, S and halogens are free to move, so the names are of the starting forms.", "total_charge": 0, "method": {"search": "A learned potential (OrbMol-v2), with a correction for the solvent that we fitted to DFT, searched at random for the complexes, intermediates and saddles, with protons passing directly or by way of the other molecules. It kept only paths on which the named etchant breaks the named bond, though a water may bind the centre too, and which leave the cluster's other bonds whole. So an attack by another of the molecules, on another bond or on a capping group may be faster. Most of that search ran on a quicker network that we taught to copy the potential, which then refined the lowest. A further search sought only a 1,2-shift, in which the oxidant's O binds one end of the bond, and the other end moves on to it as the oxidant splits. All structures are closed shells, so no path by way of radicals, or of the solid's own electrons and holes, was searched.", "structures_and_vibrations": "B3LYP-D4 in PySCF, in a C-PCM continuum of water with SMD's radii (but at least 2 Å for metals), then converged the lowest candidates, followed each saddle downhill to both its ends by relaxations in short steps, and gave the vibrations, by differences of its forces. Its basis is def2-SVP on H to F, and def2-TZVP on heavier atoms without the main groups' f functions, with diffuse functions on N, chalcogens and halogens. Every structure, vibration and energy here is from DFT or beyond. ", "energies": "Final energies are single points by PySCF, in the def2-TZVPD basis with density fitting, in SMD's continuum of water at 25 °C, with SMD18's radii for Br and I and at least 2 Å for each metal. Elements past Kr have def2's scalar-relativistic core potentials, and there is no other relativity, no spin–orbit coupling and no counterpoise correction. The second continuum is C-PCM, with 1.2 times the van der Waals radii (1.32 Å for H, and at least 2.4 Å for metals) and no surface tensions. The values in a vacuum are on the same structures. There most ions with two or more negative charges don't bind their last electrons, which only the basis holds in. CCSD(T) is a composite estimate of its basis limit in a vacuum, with ωB97M-V's solvation energy added: Hartree–Fock in quadruple zeta, MP2's correlation extrapolated from triple and quadruple zeta (both by PySCF), and Psi4's DLPNO-CCSD(T) less its local MP2 in triple zeta, with its normal cut-offs, but for a tight one on pairs and looser ones on triples. The bases are jun-cc-pV(n+d)Z for H, B to F and Al to Cl, cc-pwCVnZ for the d block, and aug-cc-pwCVnZ less its highest diffuse shell for the heavier p block, with core potentials from Cu on. The d block's outer cores and the heavier p block's d shells are correlated, and other cores are frozen. On 14 small reactions of ours, the local approximation was 0.014 eV (0.6% of their mean size) from canonical CCSD(T) on average, and at most 0.04 eV (3%), and bound every complex a little too weakly.", "charges_and_bond_orders": "Charges, Wiberg's bond orders (both in intrinsic atomic orbitals) and frontier levels are ωB97M-V's in SMD. Atoms are numbered by their lines in that point's own structure, and angles are in degrees.", "free_energies": "A free energy adds to each method's energy the zero-point and thermal terms of a rigid rotor and harmonic oscillator, with Grimme's free-rotor entropy for soft modes, at 1 mol/L. Each state is the lowest arrangement that was found for it, with no symmetry number or entropy of conformers, so values are for one bond. Changes of conformer and of hydrogen bonds, the moves of protons away from an intermediate's centre or within the reactants' and products' complexes, and a metal's uptake of water are all taken to be fast.", "barriers_and_rates": "The barrier is the largest rise in free energy along the path, from the separate reactants, their complex, or any intermediate that is reached before that rise's top. B3LYP-D4, with estimated thermal terms, judges which minima off the path are so reached. But where such a minimum seemed deep enough to raise the barrier, and its way in lay within about 30 kJ/mol of that top, ωB97M-V at 25 °C settles it for all methods. Every method's barrier is along the path that is lowest by ωB97M-V, which needn't be its own lowest. Rates are Eyring's, with no tunnelling or recrossing. The continuum is that of pure water at 25 °C at every temperature, which is a rough stand-in for a hot or concentrated bath, and its own entropy is counted in the energy. Bringing molecules together costs a gas's entropy here, so a barrier from the separate reactants probably grows too fast with temperature, by roughly 15 kJ/mol in 100 K, and these rates give no reliable activation energy."}, "known_errors": "These calculations missed their check against measurements, in every method. On 31 measured rates of molecules in water, ωB97M-V's barriers are 13 kJ/mol (17%) off on average, which is over a hundredfold in rate. It orders 49 of 53 clearly different pairs of molecules' rates rightly, but its differences are about as far off as the measured ones are large. Against 19 etch rates of Si, Ge and their compounds, each taken as one site's barrier, it's 27 kJ/mol (30%) off, and orders only 16 of 21 clear pairs rightly, so it doesn't predict selectivities. Its 22 activation energies are 30 kJ/mol (51%) too low on average. No molecule tested an oxidation, fluoride's attack on Si, or any bond of Si or Ge but Si–O, and nothing tested HfO₂, ZrO₂, a low-k film or any III–V compound but AlN. In our oxidations by peroxides, ωB97M-V is on average 14 kJ/mol (about 12% of the barrier) above CCSD(T) at 100 highest saddles whose O–O is over 1.7 Å, by up to 49, but on average level with it at 292 shorter ones. So a barrier with a long O–O is probably too high, and its choice between two mechanisms with unlike O–O lengths is unreliable. The products' complex is the lowest oxidised form that was found, which may lie further steps beyond the last saddle. In our own tests, three new searches in place of the one, with an earlier and less thorough way of following them up, moved 102 barriers by 4 kJ/mol (6%) on average, 13 of them by over 10, and by at most 26. Converging and vibrating the structures again in a triple-zeta basis on every atom moved 21 smaller cases' barriers by 1.2 kJ/mol (1.4%) on average, and by at most 4. The forces leave out the grid's response. Adding it, on a finer grid, moved 34 structures' free energies by 0.3 kJ/mol on average (0.4% of a typical barrier), and by at most 3.", "separate_reactants": {"about": "The zero of every level is the cluster alone at 1 mol/L, and the etchant together with its waters at 1 mol/L, each in the continuum.", "cluster": {"centre": "Si2", "centre's_charge": 0.86, "centre's_neighbours": [{"atoms": "Si2–Sb3", "group": "SbH₂, which leaves", "length_ang": 2.596, "bond_order": 0.99, "charge": 0.19}, {"atoms": "Si2–O1", "group": "OH", "length_ang": 1.67, "bond_order": 0.74, "charge": -0.91, "hydrogen_bonds_accepted": 0, "angle_from_the_leaving_atom": 115}, {"atoms": "Si2–H5", "group": "H", "length_ang": 1.489, "bond_order": 0.9, "charge": -0.18, "angle_from_the_leaving_atom": 109}, {"atoms": "Si2–H6", "group": "H", "length_ang": 1.483, "bond_order": 0.92, "charge": -0.16, "angle_from_the_leaving_atom": 111}], "highest_filled_eV": -8.729, "lowest_empty_eV": 1.001}, "etchant_with_its_waters": {"molecules": "C₂H₄O₃ + 3 H₂O", "highest_filled_eV": -11.032}}, "mechanism": "oxidation in several steps", "lowest_path_found": [{"point": "the reactants' complex", "molecules": "C₂H₄O₃ + SbSiH₅O + 3 H₂O", "free_energy_at_25_C_kJ_per_mol": {"ωB97M-V": 19.5, "PBE0-D3(BJ)": 15.2, "r²SCAN-D4": 16.3, "LC-ωPBE-D3(BJ)": 17.6, "ωB97M-V in C-PCM": 27.1}, "energy_without_thermal_terms_by_ωB97M-V_kJ_per_mol": -34.3, "centre": "Si2", "centre's_charge": 0.85, "centre's_neighbours": [{"atoms": "Si2–Sb3", "group": "SbH₂, which leaves", "length_ang": 2.602, "bond_order": 0.97, "charge": 0.17}, {"atoms": "Si2–O1", "group": "OH", "length_ang": 1.667, "bond_order": 0.74, "charge": -0.9, "hydrogen_bonds_accepted": 1, "angle_from_the_leaving_atom": 110}, {"atoms": "Si2–H13", "group": "H", "length_ang": 1.489, "bond_order": 0.9, "charge": -0.17, "angle_from_the_leaving_atom": 112}, {"atoms": "Si2–H14", "group": "H", "length_ang": 1.484, "bond_order": 0.93, "charge": -0.16, "angle_from_the_leaving_atom": 110}]}, {"point": "saddle 1", "what": "Between the two ends of its descents, Si2–O4 forms and H26 moves from O4 to O11.", "unstable_mode_per_cm": "427i", "that_mode_mostly_changes": ["O4–H26", "O11–H26"], "free_energy_at_25_C_kJ_per_mol": {"ωB97M-V": 74.6, "PBE0-D3(BJ)": 70.7, "r²SCAN-D4": 61.4, "LC-ωPBE-D3(BJ)": 74.2, "ωB97M-V in C-PCM": 81.3}, "energy_without_thermal_terms_by_ωB97M-V_kJ_per_mol": 24.7, "note": "By ωB97M-V, with the thermal terms, it lies under a neighbouring minimum, and so is no barrier from that side.", "centre": "Si2", "centre's_charge": 0.88, "centre's_neighbours": [{"atoms": "Si2–Sb3", "group": "SbH₂, which leaves", "length_ang": 2.616, "bond_order": 0.94, "charge": 0.14}, {"atoms": "Si2–O1", "group": "OH", "length_ang": 1.703, "bond_order": 0.68, "charge": -0.88, "hydrogen_bonds_accepted": 1, "angle_from_the_leaving_atom": 117}, {"atoms": "Si2–O4", "group": "O(O)", "length_ang": 2.136, "bond_order": 0.24, "charge": -0.45, "hydrogen_bonds_accepted": 1, "angle_from_the_leaving_atom": 82}, {"atoms": "Si2–H13", "group": "H", "length_ang": 1.52, "bond_order": 0.83, "charge": -0.25, "angle_from_the_leaving_atom": 96}, {"atoms": "Si2–H14", "group": "H", "length_ang": 1.485, "bond_order": 0.88, "charge": -0.19, "angle_from_the_leaving_atom": 122}], "other_changing_bonds": [{"atoms": "O4–H26", "length_ang": 1.262, "bond_order": 0.37}, {"atoms": "O11–H26", "length_ang": 1.161, "bond_order": 0.47}], "other_imaginary_modes_counted_as_real_per_cm": ["21i"]}, {"point": "intermediate 1", "what": "an adduct", "molecules": "SbSiC₂H₈O₄⁻ + H₃O⁺ + 2 H₂O", "free_energy_at_25_C_kJ_per_mol": {"ωB97M-V": 80.7, "PBE0-D3(BJ)": 74.2, "r²SCAN-D4": 58.8, "LC-ωPBE-D3(BJ)": 84.8, "ωB97M-V in C-PCM": 90.3}, "energy_without_thermal_terms_by_ωB97M-V_kJ_per_mol": 21.7, "centre": "Si2", "centre's_charge": 0.95, "centre's_neighbours": [{"atoms": "Si2–Sb3", "group": "SbH₂, which leaves", "length_ang": 2.657, "bond_order": 0.85, "charge": 0.08}, {"atoms": "Si2–O1", "group": "OH", "length_ang": 1.715, "bond_order": 0.65, "charge": -0.88, "hydrogen_bonds_accepted": 1, "angle_from_the_leaving_atom": 121}, {"atoms": "Si2–O4", "group": "O(O)", "length_ang": 1.875, "bond_order": 0.4, "charge": -0.5, "hydrogen_bonds_accepted": 1, "angle_from_the_leaving_atom": 81}, {"atoms": "Si2–H13", "group": "H", "length_ang": 1.535, "bond_order": 0.79, "charge": -0.27, "angle_from_the_leaving_atom": 89}, {"atoms": "Si2–H14", "group": "H", "length_ang": 1.493, "bond_order": 0.86, "charge": -0.22, "angle_from_the_leaving_atom": 123}]}, {"point": "saddle 2", "what": "Between the two ends of its descents, Sb3–O4 forms, Si2–Sb3 breaks, O4–O5 breaks, H23 moves from O9 to O10 and H24 moves from O10 to O5.", "unstable_mode_per_cm": "394i", "that_mode_mostly_changes": ["O4–O5", "Sb3–O4"], "free_energy_at_25_C_kJ_per_mol": {"ωB97M-V": 86.2, "PBE0-D3(BJ)": 73.8, "r²SCAN-D4": 47.5, "LC-ωPBE-D3(BJ)": 95.9, "ωB97M-V in C-PCM": 94.8}, "energy_without_thermal_terms_by_ωB97M-V_kJ_per_mol": 32.7, "centre": "Si2", "centre's_charge": 0.95, "centre's_neighbours": [{"atoms": "Si2–Sb3", "group": "SbH₂, which leaves", "length_ang": 2.708, "bond_order": 0.77, "charge": 0.1}, {"atoms": "Si2–O1", "group": "OH", "length_ang": 1.771, "bond_order": 0.55, "charge": -0.9, "hydrogen_bonds_accepted": 1, "angle_from_the_leaving_atom": 89}, {"atoms": "Si2–O4", "group": "O(O)", "length_ang": 1.813, "bond_order": 0.5, "charge": -0.54, "hydrogen_bonds_accepted": 1, "angle_from_the_leaving_atom": 76}, {"atoms": "Si2–H13", "group": "H", "length_ang": 1.487, "bond_order": 0.89, "charge": -0.2, "angle_from_the_leaving_atom": 112}, {"atoms": "Si2–H14", "group": "H", "length_ang": 1.488, "bond_order": 0.87, "charge": -0.21, "angle_from_the_leaving_atom": 133}], "other_changing_bonds": [{"atoms": "Sb3–O4", "length_ang": 2.884, "bond_order": 0.12}, {"atoms": "O4–O5", "length_ang": 1.583, "bond_order": 0.81}, {"atoms": "O9–H23", "length_ang": 1.051, "bond_order": 0.61}, {"atoms": "O10–H23", "length_ang": 1.473, "bond_order": 0.22}]}, {"point": "the products' complex", "molecules": "SbSiH₅O₂ + C₂H₄O₂ + 3 H₂O", "free_energy_at_25_C_kJ_per_mol": {"ωB97M-V": -409.8, "PBE0-D3(BJ)": -391.2, "r²SCAN-D4": -397.2, "LC-ωPBE-D3(BJ)": -405.6, "ωB97M-V in C-PCM": -398.0}, "energy_without_thermal_terms_by_ωB97M-V_kJ_per_mol": -470.9, "centre": "Si2", "centre's_charge": 1.36, "centre's_neighbours": [{"atoms": "Si2–Sb3", "group": "SbH₂(O), which leaves", "length_ang": 3.371, "bond_order": 0, "charge": 0.83}, {"atoms": "Si2–O1", "group": "OH", "length_ang": 1.641, "bond_order": 0.79, "charge": -0.94, "hydrogen_bonds_accepted": 0}, {"atoms": "Si2–O4", "group": "O(Sb)", "length_ang": 1.642, "bond_order": 0.77, "charge": -0.99, "hydrogen_bonds_accepted": 1}, {"atoms": "Si2–H13", "group": "H", "length_ang": 1.481, "bond_order": 0.87, "charge": -0.21}, {"atoms": "Si2–H14", "group": "H", "length_ang": 1.484, "bond_order": 0.86, "charge": -0.21}]}], "barrier": {"at_25_C_kJ_per_mol": {"ωB97M-V": 86.2, "PBE0-D3(BJ)": 74.2, "r²SCAN-D4": 61.4, "LC-ωPBE-D3(BJ)": 95.9, "ωB97M-V in C-PCM": 94.8}, "range_over_the_methods_kJ_per_mol": 34.5, "that_range_as_percent_of_ωB97M-V's_barrier": 40, "by_ωB97M-V_it_runs": "from the separate reactants to saddle 2", "its_parts_by_ωB97M-V_kJ_per_mol": {"energy_in_a_vacuum": 87.6, "the_continuum": -54.9, "zero_point_energy": 1.3, "thermal_enthalpy": -1.2, "minus_T_times_entropy": 53.4}, "the_same_rise_by_the_structures'_B3LYP-D4_kJ_per_mol": 73.6}, "rates": [{"celsius": 25, "barrier_by_ωB97M-V_kJ_per_mol": 86.2, "log10_of_the_rate_per_second_with_1_mol_per_L_of_etchant": {"ωB97M-V": -2.3, "PBE0-D3(BJ)": -0.2, "r²SCAN-D4": 2.0, "LC-ωPBE-D3(BJ)": -4.0, "ωB97M-V in C-PCM": -3.8}, "log10_of_the_dilute_rate_constant_from_the_separate_reactants_by_ωB97M-V_L_per_mol_s": -2.3}, {"celsius": 80, "barrier_by_ωB97M-V_kJ_per_mol": 96.6, "log10_of_the_rate_per_second_with_1_mol_per_L_of_etchant": {"ωB97M-V": -1.4, "PBE0-D3(BJ)": 0.4, "r²SCAN-D4": 2.3, "LC-ωPBE-D3(BJ)": -2.9, "ωB97M-V in C-PCM": -2.7}}], "another_path": {"mechanism": "oxidation in several steps", "points": ["the reactants' complex", {"point": "saddle 3", "what": "Between the two ends of its descents, Sb3–O4 forms and O4–O5 breaks.", "unstable_mode_per_cm": "518i", "that_mode_mostly_changes": ["O4–O5", "Sb3–O4"], "free_energy_at_25_C_kJ_per_mol": {"ωB97M-V": 91.1, "PBE0-D3(BJ)": 70.2, "r²SCAN-D4": 44.2, "LC-ωPBE-D3(BJ)": 105.4, "ωB97M-V in C-PCM": 91.3}, "energy_without_thermal_terms_by_ωB97M-V_kJ_per_mol": 41.7, "centre": "Si2", "centre's_charge": 0.86, "centre's_neighbours": [{"atoms": "Si2–Sb3", "group": "SbH₂(O), which leaves", "length_ang": 2.598, "bond_order": 0.95, "charge": 0.32}, {"atoms": "Si2–O1", "group": "OH", "length_ang": 1.66, "bond_order": 0.75, "charge": -0.91, "hydrogen_bonds_accepted": 1, "angle_from_the_leaving_atom": 108}, {"atoms": "Si2–H13", "group": "H", "length_ang": 1.486, "bond_order": 0.9, "charge": -0.17, "angle_from_the_leaving_atom": 112}, {"atoms": "Si2–H14", "group": "H", "length_ang": 1.482, "bond_order": 0.93, "charge": -0.16, "angle_from_the_leaving_atom": 110}], "other_changing_bonds": [{"atoms": "Sb3–O4", "length_ang": 2.601, "bond_order": 0.24}, {"atoms": "O4–O5", "length_ang": 1.678, "bond_order": 0.72}]}, {"point": "intermediate 2", "what": "an intermediate with the bond whole, after the oxidant has split", "molecules": "SbSiH₆O₂⁺ + C₂H₃O₂⁻ + 3 H₂O", "free_energy_at_25_C_kJ_per_mol": {"ωB97M-V": -233.8, "PBE0-D3(BJ)": -228.6, "r²SCAN-D4": -231.0, "LC-ωPBE-D3(BJ)": -247.5, "ωB97M-V in C-PCM": -201.7}, "energy_without_thermal_terms_by_ωB97M-V_kJ_per_mol": -286.5, "centre": "Si2", "centre's_charge": 0.99, "centre's_neighbours": [{"atoms": "Si2–Sb3", "group": "SbH₂(O), which leaves", "length_ang": 2.631, "bond_order": 0.78, "charge": 1.2}, {"atoms": "Si2–O1", "group": "OH", "length_ang": 1.62, "bond_order": 0.85, "charge": -0.92, "hydrogen_bonds_accepted": 1, "angle_from_the_leaving_atom": 107}, {"atoms": "Si2–H13", "group": "H", "length_ang": 1.476, "bond_order": 0.91, "charge": -0.14, "angle_from_the_leaving_atom": 104}, {"atoms": "Si2–H14", "group": "H", "length_ang": 1.473, "bond_order": 0.9, "charge": -0.14, "angle_from_the_leaving_atom": 105}]}, {"point": "saddle 4", "what": "Between the two ends of its descents, H12 moves from O1 to O5.", "unstable_mode_per_cm": "584i", "that_mode_mostly_changes": ["O5–H12", "O1–H12"], "free_energy_at_25_C_kJ_per_mol": {"ωB97M-V": -227.4, "PBE0-D3(BJ)": -226.6, "r²SCAN-D4": -230.5, "LC-ωPBE-D3(BJ)": -241.9, "ωB97M-V in C-PCM": -203.8}, "energy_without_thermal_terms_by_ωB97M-V_kJ_per_mol": -275.4, "note": "By ωB97M-V, with the thermal terms, it lies under a neighbouring minimum, and so is no barrier from that side.", "centre": "Si2", "centre's_charge": 1.0, "centre's_neighbours": [{"atoms": "Si2–Sb3", "group": "SbH₂(O), which leaves", "length_ang": 2.649, "bond_order": 0.75, "charge": 1.18}, {"atoms": "Si2–O1", "group": "OH", "length_ang": 1.601, "bond_order": 0.91, "charge": -0.95, "hydrogen_bonds_accepted": 1, "angle_from_the_leaving_atom": 110}, {"atoms": "Si2–H13", "group": "H", "length_ang": 1.477, "bond_order": 0.89, "charge": -0.15, "angle_from_the_leaving_atom": 101}, {"atoms": "Si2–H14", "group": "H", "length_ang": 1.478, "bond_order": 0.9, "charge": -0.15, "angle_from_the_leaving_atom": 102}], "other_changing_bonds": [{"atoms": "O1–H12", "length_ang": 1.167, "bond_order": 0.45}, {"atoms": "O5–H12", "length_ang": 1.249, "bond_order": 0.38}]}, {"point": "intermediate 3", "what": "an intermediate with the bond whole, after the oxidant has split", "molecules": "SbSiH₅O₂ + C₂H₄O₂ + 3 H₂O", "free_energy_at_25_C_kJ_per_mol": {"ωB97M-V": -226.3, "PBE0-D3(BJ)": -221.7, "r²SCAN-D4": -227.0, "LC-ωPBE-D3(BJ)": -235.6, "ωB97M-V in C-PCM": -196.3}, "energy_without_thermal_terms_by_ωB97M-V_kJ_per_mol": -291.7, "centre": "Si2", "centre's_charge": 1.02, "centre's_neighbours": [{"atoms": "Si2–Sb3", "group": "SbH₂(O), which leaves", "length_ang": 2.689, "bond_order": 0.69, "charge": 1.13}, {"atoms": "Si2–O1", "group": "O", "length_ang": 1.58, "bond_order": 1.02, "charge": -1.04, "hydrogen_bonds_accepted": 2, "angle_from_the_leaving_atom": 106}, {"atoms": "Si2–H13", "group": "H", "length_ang": 1.481, "bond_order": 0.88, "charge": -0.16, "angle_from_the_leaving_atom": 100}, {"atoms": "Si2–H14", "group": "H", "length_ang": 1.48, "bond_order": 0.88, "charge": -0.16, "angle_from_the_leaving_atom": 101}]}, {"point": "saddle 5", "what": "Between the two ends of its descents, Si2–O11 forms and Si2–Sb3 breaks.", "unstable_mode_per_cm": "59i", "that_mode_mostly_changes": ["Si2–O11"], "free_energy_at_25_C_kJ_per_mol": {"ωB97M-V": -179.6, "PBE0-D3(BJ)": -168.7, "r²SCAN-D4": -170.0, "LC-ωPBE-D3(BJ)": -185.0, "ωB97M-V in C-PCM": -134.4}, "energy_without_thermal_terms_by_ωB97M-V_kJ_per_mol": -230.6, "centre": "Si2", "centre's_charge": 1.07, "centre's_neighbours": [{"atoms": "Si2–Sb3", "group": "SbH₂(O), which leaves", "length_ang": 2.82, "bond_order": 0.53, "charge": 1.03}, {"atoms": "Si2–O1", "group": "O", "length_ang": 1.558, "bond_order": 1.2, "charge": -1.13, "hydrogen_bonds_accepted": 0, "angle_from_the_leaving_atom": 109}, {"atoms": "Si2–O11", "group": "OH₂", "length_ang": 3.11, "bond_order": 0.04, "charge": -0.81, "hydrogen_bonds_accepted": 0, "angle_from_the_leaving_atom": 140}, {"atoms": "Si2–H13", "group": "H", "length_ang": 1.477, "bond_order": 0.85, "charge": -0.19, "angle_from_the_leaving_atom": 92}, {"atoms": "Si2–H14", "group": "H", "length_ang": 1.478, "bond_order": 0.85, "charge": -0.19, "angle_from_the_leaving_atom": 92}]}, "the products' complex"], "barrier_at_25_C_kJ_per_mol": {"ωB97M-V": 91.1, "PBE0-D3(BJ)": 87.0, "r²SCAN-D4": 88.8, "LC-ωPBE-D3(BJ)": 105.4, "ωB97M-V in C-PCM": 116.5}}, "other_minima": [{"point": "intermediate 4", "what": "an intermediate with the bond whole, after the oxidant has split", "molecules": "SbSiC₂H₉O₄ + 3 H₂O", "free_energy_at_25_C_kJ_per_mol": {"ωB97M-V": -256.5, "PBE0-D3(BJ)": -249.9, "r²SCAN-D4": -253.5, "LC-ωPBE-D3(BJ)": -272.3, "ωB97M-V in C-PCM": -236.2}, "energy_without_thermal_terms_by_ωB97M-V_kJ_per_mol": -315.4, "centre": "Si2", "centre's_charge": 0.96, "centre's_neighbours": [{"atoms": "Si2–Sb3", "group": "SbH₂(O)(O), which leaves", "length_ang": 2.611, "bond_order": 0.81, "charge": 1.19}, {"atoms": "Si2–O1", "group": "OH", "length_ang": 1.634, "bond_order": 0.8, "charge": -0.93, "hydrogen_bonds_accepted": 0, "angle_from_the_leaving_atom": 106}, {"atoms": "Si2–H13", "group": "H", "length_ang": 1.471, "bond_order": 0.92, "charge": -0.14, "angle_from_the_leaving_atom": 108}, {"atoms": "Si2–H14", "group": "H", "length_ang": 1.475, "bond_order": 0.89, "charge": -0.16, "angle_from_the_leaving_atom": 105}]}, {"point": "intermediate 5", "what": "an intermediate with the bond whole, after the oxidant has split", "molecules": "SbSiH₈O₃⁺ + C₂H₃O₂⁻ + 2 H₂O", "free_energy_at_25_C_kJ_per_mol": {"ωB97M-V": -246.4, "PBE0-D3(BJ)": -240.3, "r²SCAN-D4": -243.8, "LC-ωPBE-D3(BJ)": -263.3, "ωB97M-V in C-PCM": -227.9}, "energy_without_thermal_terms_by_ωB97M-V_kJ_per_mol": -302.7, "centre": "Si2", "centre's_charge": 0.98, "centre's_neighbours": [{"atoms": "Si2–Sb3", "group": "SbH₂(O)(O), which leaves", "length_ang": 2.593, "bond_order": 0.79, "charge": 1.2}, {"atoms": "Si2–O1", "group": "OH", "length_ang": 1.621, "bond_order": 0.84, "charge": -0.93, "hydrogen_bonds_accepted": 0, "angle_from_the_leaving_atom": 110}, {"atoms": "Si2–H13", "group": "H", "length_ang": 1.478, "bond_order": 0.9, "charge": -0.15, "angle_from_the_leaving_atom": 104}, {"atoms": "Si2–H14", "group": "H", "length_ang": 1.474, "bond_order": 0.89, "charge": -0.16, "angle_from_the_leaving_atom": 104}]}, {"point": "intermediate 6", "what": "an adduct, after the oxidant has split", "molecules": "SbSiC₂H₉O₄ + 3 H₂O", "free_energy_at_25_C_kJ_per_mol": {"ωB97M-V": -261.7, "PBE0-D3(BJ)": -255.7, "r²SCAN-D4": -258.8, "LC-ωPBE-D3(BJ)": -273.3, "ωB97M-V in C-PCM": -250.9}, "energy_without_thermal_terms_by_ωB97M-V_kJ_per_mol": -324.6, "centre": "Si2", "centre's_charge": 1.03, "centre's_neighbours": [{"atoms": "Si2–Sb3", "group": "SbH₂(O)(O), which leaves", "length_ang": 2.712, "bond_order": 0.67, "charge": 1.08}, {"atoms": "Si2–O1", "group": "OH", "length_ang": 1.703, "bond_order": 0.63, "charge": -0.92, "hydrogen_bonds_accepted": 1, "angle_from_the_leaving_atom": 91}, {"atoms": "Si2–O8", "group": "O(C)", "length_ang": 1.935, "bond_order": 0.41, "charge": -0.64, "hydrogen_bonds_accepted": 0, "angle_from_the_leaving_atom": 84}, {"atoms": "Si2–H13", "group": "H", "length_ang": 1.472, "bond_order": 0.91, "charge": -0.16, "angle_from_the_leaving_atom": 118}, {"atoms": "Si2–H14", "group": "H", "length_ang": 1.478, "bond_order": 0.9, "charge": -0.17, "angle_from_the_leaving_atom": 113}]}, {"point": "intermediate 7", "what": "an intermediate with the bond whole, after the oxidant has split", "molecules": "SbSiH₇O₃ + C₂H₄O₂ + 2 H₂O", "free_energy_at_25_C_kJ_per_mol": {"ωB97M-V": -231.9, "PBE0-D3(BJ)": -228.7, "r²SCAN-D4": -234.5, "LC-ωPBE-D3(BJ)": -244.1, "ωB97M-V in C-PCM": -211.0}, "energy_without_thermal_terms_by_ωB97M-V_kJ_per_mol": -291.3, "centre": "Si2", "centre's_charge": 1.0, "centre's_neighbours": [{"atoms": "Si2–Sb3", "group": "SbH₂(O)(O), which leaves", "length_ang": 2.656, "bond_order": 0.73, "charge": 1.14}, {"atoms": "Si2–O1", "group": "O", "length_ang": 1.582, "bond_order": 1.0, "charge": -1.03, "hydrogen_bonds_accepted": 2, "angle_from_the_leaving_atom": 110}, {"atoms": "Si2–H13", "group": "H", "length_ang": 1.482, "bond_order": 0.89, "charge": -0.16, "angle_from_the_leaving_atom": 99}, {"atoms": "Si2–H14", "group": "H", "length_ang": 1.483, "bond_order": 0.88, "charge": -0.17, "angle_from_the_leaving_atom": 100}]}], "net_reaction": {"about": "That bond's reaction with the neutral reagent, between separate molecules in the continuum with no explicit water, each at 1 mol/L but for water, which is pure. The path's own products may differ from these, as by taking up water. Against eight measured equilibria, ωB97M-V's net reactions are 28 kJ/mol (109%) too favourable for the four in which HF replaces a borate's OH, and 6 (47%) off on average for the rest.", "smiles": "CC(=O)OO + O[SiH2][SbH2] >> CC(=O)O + O[SiH2][O][SbH2]", "free_energy_at_25_C_kJ_per_mol": {"ωB97M-V": -427.7, "PBE0-D3(BJ)": -402.0, "r²SCAN-D4": -408.2, "LC-ωPBE-D3(BJ)": -421.5, "CCSD(T)": -433.3, "ωB97M-V in C-PCM": -416.6}, "energy_without_thermal_terms_by_ωB97M-V_kJ_per_mol": -433.7}, "other_saddles_or_held_points": {"about": "These are the structures' own B3LYP-D4 energies, with no thermal terms, above the reactants' complex. None is on the paths above.", "list": [{"between": ["intermediate 6", "intermediate 4"], "is_a_saddle": false, "energy_kJ_per_mol": -267.4, "changing_bonds_ang": ["Si–O 3.37"]}, {"between": ["intermediate 5", "intermediate 2"], "is_a_saddle": false, "energy_kJ_per_mol": -244.7, "changing_bonds_ang": ["Sb–O 3.65"]}, {"between": ["intermediate 7", "intermediate 3"], "is_a_saddle": true, "energy_kJ_per_mol": -239.8, "changing_bonds_ang": ["Sb–O 3.38"]}, {"between": ["intermediate 5", "intermediate 4"], "is_a_saddle": false, "energy_kJ_per_mol": -232.2, "changing_bonds_ang": ["Sb–O 3.65"]}, {"between": ["intermediate 7", "intermediate 5"], "is_a_saddle": true, "energy_kJ_per_mol": -206.4, "changing_bonds_ang": ["O–H 3.25"]}, {"between": ["the reactants' complex", "the products' complex"], "is_a_saddle": true, "energy_kJ_per_mol": 63.5, "changing_bonds_ang": ["Si–Sb 2.76", "Si–O 1.85", "Sb–O 2.80", "O–O 1.59", "O–H 1.55", "O–H 1.03"]}]}, "starts_in_the_search": 8325, "series": ["SiH₂(OH) bound to a dopant, in which what changes is the group that leaves", "SiH₂(OH)–SbH₂ with each etchant"], "structures_ang": {"the separate cluster": ["O -0.702 0.194 1.533", "Si -0.836 0.371 -0.122", "Sb 1.322 -0.188 -1.454", "H -0.374 -0.653 1.872", "H -1.944 -0.478 -0.640", "H -1.207 1.795 -0.306", "H 2.279 0.631 -0.284", "H 1.463 -1.673 -0.599"], "the reactants' complex": ["O -0.168 0.891 -1.966", "Si 0.736 -0.172 -2.877", "Sb 2.232 -1.641 -1.336", "O -0.253 -1.783 2.845", "O -0.980 -0.550 2.862", "C -0.341 0.463 2.239", "C -1.144 1.724 2.311", "O 0.737 0.332 1.693", "O -2.132 -0.359 -0.480", "O 1.286 2.276 -0.200", "O -1.017 -2.629 0.502", "H 0.350 1.466 -1.333", "H 1.534 0.576 -3.887", "H -0.248 -1.023 -3.591", "H 3.171 -2.131 -2.691", "H 3.275 -0.308 -1.034", "H -0.532 -2.171 1.945", "H -1.382 2.036 1.284", "H -0.519 2.505 2.770", "H -2.069 1.592 2.885", "H -1.463 0.130 -1.016", "H -2.867 -0.525 -1.089", "H 2.220 2.261 -0.461", "H 1.217 1.637 0.545", "H -0.212 -2.779 -0.021", "H -1.432 -1.819 0.101"], "saddle 1": ["O 1.588 1.898 -0.667", "Si 1.565 1.640 1.016", "Sb 2.650 -0.571 1.898", "O -0.039 0.311 0.542", "O -1.120 0.968 -0.163", "C -2.348 0.676 0.322", "C -2.459 -0.263 1.480", "O -3.281 1.211 -0.251", "O 1.963 -0.184 -2.412", "O -2.018 -2.041 -2.037", "O 0.344 -1.589 -0.909", "H -0.522 -1.770 -1.380", "H 2.751 2.529 1.350", "H 0.489 2.341 1.763", "H 3.037 0.222 3.375", "H 1.230 -1.253 2.580", "H 2.235 2.573 -0.922", "H -3.516 -0.373 1.747", "H -1.882 0.120 2.334", "H -2.030 -1.239 1.211", "H 2.894 -0.450 -2.354", "H 1.879 0.598 -1.809", "H -2.576 -1.251 -1.957", "H -1.977 -2.217 -2.991", "H 0.979 -1.188 -1.581", "H 0.162 -0.700 -0.185"], "intermediate 1": ["O 1.625 1.911 -0.681", "Si 1.479 1.596 0.998", "Sb 2.497 -0.617 2.059", "O 0.074 0.418 0.608", "O -1.043 1.050 -0.150", "C -2.259 0.681 0.293", "C -2.354 -0.265 1.447", "O -3.209 1.154 -0.311", "O 1.757 -0.088 -2.503", "O -1.985 -2.037 -1.904", "O 0.385 -1.570 -0.962", "H -0.534 -1.754 -1.361", "H 2.778 2.333 1.351", "H 0.534 2.485 1.737", "H 2.757 0.243 3.527", "H 1.076 -1.351 2.689", "H 2.346 2.530 -0.873", "H -3.411 -0.444 1.675", "H -1.835 0.153 2.321", "H -1.853 -1.212 1.196", "H 2.686 -0.349 -2.593", "H 1.755 0.682 -1.872", "H -2.508 -1.221 -1.970", "H -1.979 -2.402 -2.804", "H 0.957 -1.084 -1.672", "H 0.262 -0.840 -0.247"], "saddle 2": ["O 2.391 -0.975 1.188", "Si 1.284 -0.486 -0.106", "Sb 2.108 2.072 0.227", "O 0.108 0.472 -1.098", "O -0.865 -0.473 -1.915", "C -0.671 -0.385 -3.226", "C -1.587 -1.317 -3.981", "O 0.147 0.346 -3.762", "O -0.893 0.927 3.100", "O -1.739 1.246 0.746", "O 1.170 -0.428 3.475", "H 3.307 -0.662 1.122", "H 1.953 -1.154 -1.254", "H 0.202 -1.294 0.520", "H 1.484 2.141 1.825", "H 0.792 2.995 -0.373", "H -1.080 1.006 0.041", "H -2.097 -0.744 -4.769", "H -0.964 -2.086 -4.465", "H -2.324 -1.801 -3.329", "H -1.613 0.512 3.608", "H -0.021 0.326 3.211", "H -1.213 1.017 2.103", "H -2.506 0.675 0.588", "H 1.682 -0.653 2.641", "H 0.943 -1.278 3.884"], "the products' complex": ["O -1.376 -2.599 1.898", "Si -1.930 -2.471 0.359", "Sb 1.057 -1.957 -1.117", "O -0.921 -1.631 -0.627", "O 0.866 1.811 -1.932", "C 1.846 1.773 -1.047", "C 3.195 2.078 -1.628", "O 1.671 1.485 0.136", "O -0.775 1.656 1.436", "O -1.053 -0.322 3.264", "O -1.484 0.918 -1.158", "H -1.272 -1.758 2.428", "H -2.081 -3.864 -0.118", "H -3.222 -1.741 0.321", "H 1.572 -1.966 0.526", "H 0.861 -3.671 -1.073", "H -1.345 -0.059 -1.019", "H 3.529 1.195 -2.199", "H 3.919 2.286 -0.831", "H 3.134 2.923 -2.329", "H 0.129 1.601 1.050", "H -0.025 1.501 -1.563", "H -0.970 0.418 2.604", "H -1.821 -0.094 3.808", "H -1.334 1.483 0.652", "H -2.168 1.005 -1.839"], "saddle 3": ["O 0.775 0.540 -2.595", "Si 1.219 -1.020 -2.946", "Sb 1.357 -2.320 -0.701", "O 0.244 -1.196 1.363", "O -0.418 -0.387 2.675", "C -0.424 0.917 2.530", "C -0.980 1.624 3.745", "O -0.035 1.526 1.536", "O -1.831 0.853 -1.689", "O 1.925 1.363 -0.374", "O -2.110 -1.168 0.113", "H 1.224 0.943 -1.791", "H 2.505 -1.056 -3.691", "H 0.144 -1.595 -3.788", "H 1.505 -3.891 -1.372", "H 3.031 -2.113 -0.441", "H -0.632 -1.246 0.860", "H -1.336 0.926 4.512", "H -1.804 2.276 3.417", "H -0.183 2.260 4.161", "H -2.438 0.815 -2.444", "H -0.930 0.774 -2.080", "H 1.229 1.352 0.325", "H 2.278 2.266 -0.369", "H -2.273 -1.986 -0.381", "H -2.042 -0.458 -0.578"], "intermediate 2": ["O 1.057 2.104 -0.480", "Si 2.297 1.513 0.379", "Sb 1.275 -0.010 2.266", "O -1.428 2.427 1.066", "O -0.462 0.426 -1.621", "C -0.158 -0.737 -1.193", "C -1.111 -1.876 -1.471", "O 0.887 -0.951 -0.519", "O 1.721 -3.460 0.125", "O -2.936 1.402 -1.023", "O -0.695 0.034 2.153", "H 0.458 1.438 -1.004", "H 2.929 2.616 1.128", "H 3.274 0.653 -0.312", "H 1.524 0.471 3.864", "H 1.545 -1.661 2.274", "H -0.592 2.591 0.589", "H -1.728 -2.026 -0.569", "H -1.776 -1.649 -2.314", "H -0.561 -2.809 -1.657", "H -2.051 2.149 0.353", "H 1.469 -4.033 -0.614", "H -2.104 1.004 -1.380", "H -3.221 2.039 -1.696", "H -0.995 0.909 1.782", "H 1.383 -2.564 -0.128"], "saddle 4": ["O -1.128 0.038 -1.354", "Si -2.136 0.959 -0.518", "Sb -1.226 1.330 1.942", "O 0.451 0.415 2.420", "O 1.243 0.502 -1.336", "C 1.489 1.613 -0.715", "C 2.944 1.984 -0.577", "O 0.589 2.321 -0.226", "O -0.407 -3.477 0.497", "O 1.430 -1.446 0.759", "O -1.520 -2.606 -1.831", "H 0.015 0.274 -1.372", "H -2.320 2.358 -0.952", "H -3.425 0.278 -0.272", "H -0.832 2.905 2.372", "H -2.204 0.806 3.214", "H 0.742 -0.274 1.756", "H 3.058 3.026 -0.253", "H 3.395 1.323 0.183", "H 3.480 1.814 -1.522", "H -1.064 -3.398 1.205", "H -0.889 -3.219 -0.330", "H 0.773 -2.177 0.643", "H 1.441 -0.961 -0.089", "H -2.470 -2.757 -1.949", "H -1.427 -1.630 -1.695"], "intermediate 3": ["O 1.758 -1.660 0.388", "Si 2.932 -0.750 -0.151", "Sb 2.137 1.790 0.240", "O 0.542 1.765 1.429", "O -0.459 -1.687 -0.812", "C -0.616 -0.617 -1.570", "C -1.928 -0.572 -2.301", "O 0.245 0.256 -1.664", "O -2.214 -0.996 1.488", "O 0.375 -0.690 2.558", "O -2.054 1.638 0.601", "H 0.470 -1.673 -0.329", "H 4.181 -0.753 0.644", "H 3.210 -0.728 -1.604", "H 1.535 2.766 -0.987", "H 3.113 2.859 1.113", "H 0.499 0.894 1.919", "H -2.043 0.383 -2.828", "H -2.755 -0.716 -1.589", "H -1.966 -1.403 -3.023", "H -1.848 -1.497 0.739", "H -2.241 -0.068 1.152", "H -0.561 -0.859 2.304", "H 0.899 -1.132 1.845", "H -2.118 1.690 -0.364", "H -1.092 1.758 0.801"], "saddle 5": ["O -1.365 -2.908 2.021", "Si -0.936 -1.572 1.346", "Sb 1.819 -1.165 1.785", "O 1.693 -1.708 -2.082", "O -1.135 1.313 -0.857", "C -0.172 1.873 -0.345", "C -0.157 2.427 1.046", "O 0.940 1.984 -1.068", "O 2.807 -0.574 0.153", "O -0.574 -0.428 -2.960", "O -3.384 -0.180 0.028", "H 1.656 2.424 -0.576", "H -0.777 -1.497 -0.121", "H -1.286 -0.280 1.974", "H 2.829 -2.435 2.285", "H 2.396 0.068 2.790", "H 2.383 -0.971 -0.652", "H 0.557 1.842 1.649", "H -1.156 2.366 1.491", "H 0.198 3.469 1.031", "H 1.439 -2.619 -1.872", "H -0.818 0.213 -2.255", "H 0.856 -1.274 -2.386", "H -1.326 -1.037 -3.013", "H -2.667 0.443 -0.206", "H -3.820 0.224 0.793"], "intermediate 4": ["O 0.814 -0.561 2.891", "Si 1.318 0.241 1.559", "Sb 0.720 -1.282 -0.475", "O 0.641 -3.118 0.510", "O 2.271 1.420 -0.864", "C 1.319 1.514 -1.658", "C 1.155 2.699 -2.577", "O 0.398 0.603 -1.740", "O -1.136 -2.277 2.474", "O -2.071 1.272 -0.554", "O -2.965 -0.774 1.074", "H 0.017 -1.175 2.830", "H 2.781 0.379 1.622", "H 0.579 1.496 1.326", "H -0.824 -1.576 -1.031", "H 1.882 -1.732 -1.594", "H 1.487 -3.329 0.938", "H 1.965 3.425 -2.438", "H 0.184 3.179 -2.378", "H 1.138 2.351 -3.622", "H -1.805 -1.776 1.945", "H -0.595 -2.763 1.805", "H -1.883 2.055 -0.014", "H -1.229 1.089 -1.024", "H -2.610 -0.063 0.486", "H -3.550 -1.298 0.507"], "intermediate 5": ["O 1.485 1.893 1.906", "Si 0.398 2.240 0.755", "Sb 1.040 1.032 -1.449", "O 2.838 0.179 -1.066", "O 0.280 -0.681 0.843", "C 0.957 -1.235 1.760", "C 0.784 -2.723 1.982", "O 1.765 -0.589 2.494", "O -1.808 -1.748 -0.406", "O -3.005 0.444 -1.475", "O -1.090 2.186 -2.096", "H 1.618 0.909 2.170", "H 0.524 3.673 0.417", "H -1.004 1.852 0.991", "H 0.229 -0.300 -2.051", "H 1.640 1.895 -2.756", "H 2.810 -0.316 -0.231", "H 0.963 -3.258 1.036", "H 1.461 -3.102 2.757", "H -0.259 -2.923 2.276", "H -0.990 -1.417 0.061", "H -1.482 -2.334 -1.106", "H -3.605 0.777 -0.792", "H -2.579 -0.363 -1.078", "H -1.844 1.559 -1.892", "H -1.128 2.349 -3.051"], "intermediate 6": ["O 0.399 -0.400 1.960", "Si 1.259 0.458 0.766", "Sb -0.903 0.456 -0.871", "O -2.542 -0.112 0.221", "O 0.835 1.088 -2.462", "C 1.860 1.562 -1.917", "C 2.935 2.219 -2.735", "O 2.052 1.518 -0.646", "O -1.965 0.559 2.877", "O -2.654 -2.781 0.366", "O -0.117 -2.993 1.328", "H 0.212 -1.357 1.769", "H 1.489 1.655 1.590", "H 2.248 -0.578 0.399", "H -1.170 -0.736 -2.024", "H -1.610 1.844 -1.511", "H -2.448 0.190 1.155", "H 3.847 1.604 -2.677", "H 3.174 3.204 -2.308", "H 2.626 2.322 -3.782", "H -2.659 -1.786 0.279", "H -1.882 1.508 3.052", "H -2.760 -3.116 -0.537", "H -1.045 -2.995 0.976", "H -0.131 -3.592 2.090", "H -1.049 0.258 2.643"], "intermediate 7": ["O 0.105 0.730 -1.592", "Si 1.386 1.621 -1.332", "Sb 3.056 0.359 0.303", "O 4.635 1.604 -0.099", "O -1.962 0.540 -0.225", "C -1.854 0.543 1.085", "C -3.169 0.571 1.809", "O -0.765 0.520 1.667", "O -2.516 -2.214 -1.025", "O 0.257 -1.981 -1.499", "O 1.253 -1.173 0.887", "H -1.035 0.621 -0.743", "H 2.295 1.821 -2.485", "H 1.196 2.880 -0.572", "H 3.823 -1.091 -0.052", "H 3.068 0.537 1.972", "H 5.407 1.391 0.449", "H -3.783 -0.283 1.481", "H -3.714 1.489 1.538", "H -3.018 0.531 2.894", "H -2.556 -1.257 -0.837", "H -3.060 -2.334 -1.819", "H 0.226 -1.009 -1.688", "H -0.689 -2.215 -1.376", "H 0.900 -1.601 0.059", "H 0.512 -0.600 1.200"]}, "run_times": ["search by a learned potential (OrbMol-v2) plus a model of solvation, 2 runs (26 atoms): 309 to 670 s each on 32 vCPUs (AMD EPYC).", "convergence of saddles, with the descents to their ends, by B3LYP-D4 in C-PCM water, in PySCF, 11 runs (26 atoms): 307 to 1,787 s each on 8 vCPUs (AMD EPYC, Intel Xeon).", "relaxation of the lowest candidates by B3LYP-D4 in C-PCM water, in PySCF, 10 runs (26 atoms): 81 to 674 s each on 8 vCPUs (AMD EPYC, Intel Xeon).", "vibrations by B3LYP-D4 in C-PCM water, in PySCF, 15 runs (18 to 26 atoms): 214 to 1,275 s each on 16 vCPUs (AMD EPYC, Intel Xeon).", "def2-TZVPD single points in PySCF, in four functionals in SMD water, and in ωB97M-V also in C-PCM and a vacuum, 22 runs (8 to 26 atoms): 44 to 1,306 s each on 4 vCPUs (AMD EPYC, Intel Xeon).", "search by a learned potential (OrbMol-v2) plus a model of solvation, 4 runs (8 to 9 atoms): 22 to 279 s each on 4 vCPUs (AMD EPYC).", "relaxation of the lowest candidates by B3LYP-D4 in C-PCM water, in PySCF, 5 runs (8 to 18 atoms): 30 to 246 s each on 4 vCPUs (AMD EPYC).", "vibrations by B3LYP-D4 in C-PCM water, in PySCF, 4 runs (8 to 9 atoms): 50 to 104 s each on 4 vCPUs (AMD EPYC).", "search by a learned potential (OrbMol-v2) plus a model of solvation, 2 runs (18 atoms): 284 to 634 s each on 16 vCPUs (AMD EPYC)."]}